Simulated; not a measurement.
{"formula": "ScPd6Sn", "space_group": "P4/mmm", "property": "plasma frequency and Fermi velocity", "method": {"name": "r²SCAN", "program": "The DFT code and BoltzTraP2 26.3.1", "known_error": "In our tests on 28 metals, its plasma frequencies missed the measured ones by 13% in the median and were mostly too high, most of all in the magnets Fe and FeSn, at 1.7 and 2.6 times the measured."}, "notes": ["BoltzTraP2 interpolated the bands from 385 irreducible k-points. The sums over the Fermi surface are at 300 K, without spin–orbit coupling. The plasma frequency is Drude's, unscreened. All electrons are taken to have one mean free path λ, which isn't calculated. Correlations that make electrons heavier are left out."], "structure": {"cell": {"a": 5.628, "c": 4.003}, "sites": [["Sc", "1a", 0, 0, 0], ["Pd", "2f", 0, 0.5, 0], ["Pd", "4k", 0.2487, 0.2487, 0.5], ["Sn", "1c", 0.5, 0.5, 0]], "relaxed_in": "r²SCAN", "starting_structure": "a calculated one from the Alexandria database"}, "values": {"plasma_frequency_eV": 3.84, "rms_fermi_velocity_1e5_m_per_s": 5.68, "resistivity_times_mean_free_path_1e-16_ohm_m2": 21.0, "lowest_plasma_frequency_eV": 3.74, "highest_plasma_frequency_eV": 4.03, "resistivity_times_mean_free_path_along_best_axis_1e-16_ohm_m2": 19.9, "resistivity_times_mean_free_path_along_worst_axis_1e-16_ohm_m2": 21.6}, "ground_state": {"method": "r²SCAN", "program": "dft", "energy_above_hull_meV_per_atom": 1, "magnetic_order": "none"}, "notes_on_the_results": {"notes": ["The plasma frequency is 3.74 eV in the ab plane and 4.03 along c, with a root mean square of 3.84. On their own k-mesh, these sums have 0.28 states per eV and atom at the Fermi level.", "The resistivity times λ is 21.6 × 10⁻¹⁶ Ω m² in the ab plane and 19.9 along c, with a harmonic mean of 21.0."]}, "run_times": {"this_property": ["r²SCAN single point with band energies, 2 runs (8 atoms, 350 k-points): 18 s (bands at 69 k-points) and 18 s (bands at 164 k-points) on 4 vCPUs (AMD EPYC).", "r²SCAN single point with band energies, 3 runs (8 atoms, 350 k-points): from 10 s (bands at 385 k-points) to 12 s (bands at 320 k-points) on 16 vCPUs (AMD EPYC), summing to 33 s.", "BoltzTraP2, band interpolation and Boltzmann transport, 3 runs (8 atoms, 6 bands): from 5 s (69 irreducible k-points) to 6 s (385 irreducible k-points) on 4 vCPUs (Intel Xeon), summing to 16 s.", "Together these used 12 vCPU-minutes."]}}